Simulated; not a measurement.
{"formula": "Na2CdHfO4", "space_group": "P2/m", "property": "band gap", "method": {"name": "HSE06, without phonons or spin–orbit coupling, but for the values that name the coupling", "program": "dft", "known_error": "In our tests on 31 oxides and halides of Zn, Cd, Ga, In, Ge, Sn or Sb, HSE06's gap was nearly always narrower than the measured one, by 0.55 eV on average."}, "notes": ["The change that spin–orbit coupling makes to the gap is from HSE06 made self-consistent with it.", "Coordinates of k are in the reciprocal axes of the conventional cell."], "values": {"band_gap_eV": 3.85, "gap_type": "indirect", "valence_top_at": "zone-boundary point k = (0.5, 0, 0)", "conduction_bottom_at": "Γ", "least_direct_gap_eV": 4.3, "least_direct_gap_at": "Γ", "band_gap_with_spin_orbit_eV": 3.85, "least_direct_gap_with_spin_orbit_eV": 4.29}, "structure": {"cell": {"a": 5.754, "b": 3.225, "c": 5.801, "beta": 110.26}, "sites": [["Na", "1a", 0, 0, 0], ["Na", "1e", 0.5, 0.5, 0], ["Cd", "1f", 0, 0.5, 0.5], ["Hf", "1g", 0.5, 0, 0.5], ["O", "2m", 0.2704, 0, 0.7105], ["O", "2n", 0.2911, 0.5, 0.2847]], "relaxed_in": "r²SCAN", "starting_structure": "a calculated one from the Alexandria database"}, "ground_state": {"method": "r²SCAN", "program": "dft", "energy_above_hull_meV_per_atom": 52, "band_gap_eV": 2.93, "band_gap_with_spin_orbit_eV": 2.93, "magnetic_order": "none"}, "run_times": {"this_property": ["HSE06 single point (8 atoms, 96 k-points): 15 s on 16 vCPUs (Intel Xeon).", "HSE06 single point with band energies (8 atoms, 45 k-points, bands at 1 k-point): 7 s on 16 vCPUs (Intel Xeon).", "HSE06+SOC single point with band energies (8 atoms, 45 k-points, bands at 1 k-point): 35 s on 16 vCPUs (Intel Xeon).", "Together these used 15 vCPU-minutes."]}}